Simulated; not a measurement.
{"material": "amorphous Si₂N₂O", "defect": "Si in place of O", "method": "These results are calculated by density functional theory, in the hybrid HSE06 unless a key names another functional. The film is modelled by 6 periodic cells, with no surface, which were chosen from 32 for a low energy, a wide gap and few dangling bonds. First the learned potential PET-MAD-S 1.6 quenched 1 from the melt at about 60 K/ps, with springs to keep hot anions from pairing; learned NEP potentials quenched 5 from the melt at about 4 K/ps and a chosen density, with springs against gas molecules, and the learned PET-MAD-S 1.6 annealed those. r²SCAN then aged each by keeping whichever of over 100 local disturbances lowered it, and r²SCAN+rVV10 relaxed it to zero stress. Plain r²SCAN then relaxed its atoms once more. Each site is a random O atom of a cell. The film only relaxes about the defect, and isn't melted or annealed with it, so an impurity that was there during growth may be bonded otherwise. Our plane-wave PAW DFT code relaxed each charge at fixed volume and spin, first in r²SCAN (500 eV) from distorted starts and from the neighbouring charges' structures, and then in HSE06 (450 eV) from the best of those, at the k-point (¼, ¼, ¼), with Γ too for the band edges. Spin–orbit coupling and zero-point motion are left out. Charged cells have Kumagai and Oba's correction, and vertical levels that of Gake et al., both in our own code, with the film's dielectric constants from perturbation theory in r²SCAN, at Γ in one to three of its cells.", "known_error": "In our tests, mostly on vacancies, H and main-group guests in oxides and nitrides, a site's thermodynamic level in HSE06 moved by 0.05 eV in VASP at the same structures (root mean square), by 0.2 in a cell four times as large, and by 0.2 with 60% more starts, which moved a mean of six sites by 0.1. Most hardly moved, and a few by 1 eV or more. Those starts moved HSE06's vertical levels by 0.4 eV, and formation energies in both HSE06 and r²SCAN by 0.2, apart from two sites in Si₃N₄. Where we compared them, HSE06's gaps of such cells lay from about 1.5 eV under measured ones (SiO₂ and AlN) to about 1 over (Nb₂O₅), so whether a level near an edge is in a real film's gap isn't settled.", "check_against_measurements": "We found no measured level of an identified defect in an amorphous nitride. In HSE06, eleven vertical levels in amorphous oxides were 0.9 eV from measured absorption, photoemission and detrapping energies (root mean square), which misses our bar of 0.6, though an absorption also has the attraction that these leave out. The error in a change was 1.2 eV, against 2.1 for predicting none. HSE06's thermodynamic levels in two silicate glasses failed against redox potentials in melts: under 80% of pairs were in order, and changes were worse than predicting none. A melt compensates each charge and these cells don't, and the errors follow the defect's charge, by about 1 eV for each unit.", "definitions": "A level is the Fermi level at which two relaxed charges are equal in energy, whatever barrier lies between them. A vertical level keeps the atoms of its first charge, and has no attraction between electron and hole. Each method's edges are its own highest filled and lowest empty levels of the same cell with nothing added. They can be tail states, and they and the film's own traps can lie on the miscoordinated atoms that a fast quench leaves. U is the level at which a charge gains an electron less that at which it loses one. It is given only at sites where every carrier is on or beside the defect, so its mean needn't be the difference of the mean levels. A carrier counts as spread if under about half of it lies in a sphere of 15 atoms' volume. So small a cell can't hold a shallow, hydrogen-like state. A state with no unpaired electron is spin-restricted. Each method has its own state of each charge, which is the lowest that it found, except that one with a spread carrier has to be 0.7 eV lower to count, and one with a carrier trapped elsewhere 0.5 eV. Charges that weren't tried can be lower, as the film itself can trap further carriers. A bond is any contact within 0.45 Å of the covalent radii's sum that no third atom bridges at over 80°. Formation energies have the Fermi level at the method's own valence edge, and exchange atoms with Si and O₂ molecules. They leave out what the glass itself gained, where undoing the defect shows a gain. An atom's spin or share is that in its Voronoi cell.", "charges_tried": ["+2", "+1", "0", "−1", "−2"], "site": "3 of 6", "place_angstrom": [3.84, 0.51, 9.84], "bonds_of_the_O_that_was_there_in_r2scan": "Si at 1.62, Si at 1.63 Å", "the_host_cells_atoms_by_number_of_bonds_in_r2scan": {"N": {"2": 1, "3": 42, "4": 1}, "O": {"2": 22}, "Si": {"4": 44}}, "structure_before_relaxing_made_from_the_r2scan_host": {"lattice_angstrom": [[10.882, 0.043, 0.028], [0.043, 10.531, -0.112], [0.028, -0.112, 10.928]], "positions_angstrom": {"N1": [3.54, 1.75, 7.59], "N2": [4.37, 1.35, 4.31], "N3": [6.91, 5.54, 5.62], "N4": [8.77, 7.48, 9.7], "N5": [7.25, 0.51, 3.97], "N6": [9.35, 7.92, 1.51], "N7": [2.83, 6.59, 3.69], "N8": [6.58, 8.0, 3.61], "N9": [4.87, 3.47, 5.88], "N10": [1.33, 0.74, 10.61], "N11": [2.66, 8.43, 6.0], "N12": [3.5, 10.51, 1.54], "N13": [9.22, 5.3, 0.28], "N14": [0.47, 10.29, 5.78], "N15": [8.69, 10.05, 10.65], "N16": [6.85, 6.48, 1.31], "N17": [10.92, 7.11, 3.71], "N18": [3.89, 5.09, 1.37], "N19": [2.04, 6.16, 10.32], "N20": [1.95, 9.88, 8.11], "N21": [6.34, 1.31, 6.62], "N22": [5.47, 5.63, 9.98], "N23": [1.88, 7.98, 1.6], "N24": [10.77, 5.55, 8.6], "N25": [2.93, 4.0, 3.85], "N26": [4.69, 7.68, 1.34], "N27": [8.09, 1.67, 8.77], "N28": [4.8, 7.43, 5.56], "N29": [6.72, 2.89, 4.08], "N30": [7.58, 9.65, 8.17], "N31": [2.05, 2.85, 5.73], "N32": [10.25, -0.04, 8.55], "N33": [5.35, 5.42, 3.75], "N34": [8.02, 5.11, 8.52], "N35": [9.54, 5.86, 6.01], "N36": [0.86, 2.49, 1.92], "N37": [0.3, 8.65, 10.29], "N38": [3.69, 9.12, 3.49], "N39": [1.55, 3.73, 10.6], "N40": [7.3, 3.44, 10.73], "N41": [10.88, 4.27, 4.09], "N42": [4.73, 9.72, 7.41], "N43": [5.84, 3.13, 8.7], "N44": [8.96, 3.05, 2.29], "O45": [6.29, 0.71, 10.39], "O46": [0.34, 7.77, 7.07], "O47": [1.95, 0.72, 3.89], "O48": [6.03, 8.27, 9.91], "O49": [2.86, 8.91, 10.51], "O50": [10.34, 1.63, 4.09], "O51": [3.95, 7.26, 8.25], "O52": [1.28, 5.48, 6.0], "O53": [9.19, 1.22, 6.46], "O54": [0.64, 2.01, 7.7], "O55": [7.22, 1.41, 1.57], "O56": [8.78, 5.78, 3.1], "O57": [8.95, 8.87, 4.18], "O58": [8.04, 3.49, 6.53], "O59": [10.03, 2.57, 10.71], "O60": [1.28, 5.42, 1.89], "O61": [6.84, 9.31, 5.75], "O62": [6.55, 7.17, 7.9], "O63": [6.74, 9.43, 1.44], "O64": [0.08, 9.72, 2.98], "O65": [2.2, 4.15, 8.12], "Si66": [9.97, 5.73, 4.25], "Si67": [1.35, 4.88, 9.32], "Si68": [1.69, 7.78, 10.83], "Si69": [1.44, 6.79, 2.74], "Si70": [4.1, 8.18, 6.9], "Si71": [7.39, 8.16, 8.93], "Si72": [6.05, 1.45, 4.75], "Si73": [6.26, 7.97, 1.94], "Si74": [8.14, 5.13, 6.73], "Si75": [8.88, 3.58, 0.58], "Si76": [2.27, 5.05, 0.65], "Si77": [10.57, 2.9, 3.01], "Si78": [2.83, 0.15, 0.1], "Si79": [5.19, 6.1, 0.76], "Si80": [2.08, 2.7, 7.38], "Si81": [3.43, 8.73, 1.81], "Si82": [6.05, 4.27, 4.82], "Si83": [6.04, 6.73, 4.68], "Si84": [7.97, 2.02, 7.12], "Si85": [0.76, 10.09, 9.39], "Si86": [3.78, 5.25, 3.12], "Si87": [1.28, 9.05, 6.69], "Si88": [0.08, 6.16, 6.92], "Si89": [3.43, 7.88, 4.6], "Si90": [3.47, 0.17, 8.29], "Si91": [5.33, 7.04, 9.05], "Si92": [7.73, 2.02, 2.98], "Si93": [10.62, 0.82, 7.11], "Si94": [6.78, 2.12, 9.77], "Si95": [1.5, 4.24, 4.89], "Si96": [6.36, 10.09, 7.05], "Si97": [6.67, 4.49, 9.46], "Si98": [7.17, 0.12, 0.64], "Si99": [3.39, 0.25, 3.37], "Si100": [0.43, 0.3, 4.22], "Si101": [3.54, 2.79, 4.89], "Si102": [10.03, 8.44, 3.06], "Si103": [8.55, 6.32, 1.54], "Si104": [0.7, 2.42, 0.31], "Si105": [5.05, 2.54, 7.3], "Si106": [9.27, 5.8, 9.52], "Si107": [8.68, 0.1, 9.11], "Si108": [9.56, 8.53, 10.86], "Si109": [7.42, 9.37, 4.25], "Si110": [3.84, 0.51, 9.84]}}, "gap_in_hse06_ev": 4.23, "gap_in_r2scan_ev": 3.28, "levels": [{"charges": "+2/+1", "above_valence_edge_in_hse06_ev": 1.3, "below_conduction_edge_in_hse06_ev": 2.93, "above_valence_edge_in_r2scan_ev": 0.59}, {"charges": "+1/0", "above_valence_edge_in_hse06_ev": 0.65, "below_conduction_edge_in_hse06_ev": 3.59, "above_valence_edge_in_r2scan_ev": 0.09}, {"charges": "0/−1", "above_valence_edge_in_hse06_ev": 2.93, "below_conduction_edge_in_hse06_ev": 1.3, "above_valence_edge_in_r2scan_ev": 2.17, "notes_on_hse06": ["Here the spin changes on the atoms beside the Si, and hardly on the Si itself."]}, {"charges": "−1/−2", "above_valence_edge_in_hse06_ev": 3.18, "below_conduction_edge_in_hse06_ev": 1.06, "above_valence_edge_in_r2scan_ev": 2.62, "notes_on_hse06": ["Here the spin changes on the atoms beside the Si, and hardly on the Si itself."]}, {"charges": "+2/0", "above_valence_edge_in_hse06_ev": 0.97, "below_conduction_edge_in_hse06_ev": 3.26, "above_valence_edge_in_r2scan_ev": 0.34}], "vertical_levels": [{"from_charge": "+2", "to_charge": "+1", "above_valence_edge_in_hse06_ev": 2.77, "below_conduction_edge_in_hse06_ev": 1.46}, {"from_charge": "+1", "to_charge": "+2", "above_valence_edge_in_hse06_ev": -0.67, "below_conduction_edge_in_hse06_ev": 4.9, "notes_on_hse06": ["Here it lies within the valence band."]}, {"from_charge": "+1", "to_charge": "0", "above_valence_edge_in_hse06_ev": 2.49, "below_conduction_edge_in_hse06_ev": 1.75}, {"from_charge": "0", "to_charge": "−1", "above_valence_edge_in_hse06_ev": 3.9, "below_conduction_edge_in_hse06_ev": 0.33}, {"from_charge": "−1", "to_charge": "0", "above_valence_edge_in_hse06_ev": 1.41, "below_conduction_edge_in_hse06_ev": 2.82}, {"from_charge": "−1", "to_charge": "−2", "above_valence_edge_in_hse06_ev": 4.2, "below_conduction_edge_in_hse06_ev": 0.03}, {"from_charge": "−2", "to_charge": "−1", "above_valence_edge_in_hse06_ev": 1.89, "below_conduction_edge_in_hse06_ev": 2.35}], "u_by_charge_in_hse06_ev": {"+1": -0.65, "0": 2.29, "−1": 0.24}, "states_in_hse06": [{"charge": "+2", "unpaired_electrons": 0, "carriers": "on or beside the defect", "lowest_of_the_charges_tried_at_fermi_levels": "below 0.97 eV", "formation_energy_in_r2scan_ev": 6.55, "correction_included_in_hse06_ev": 1.16, "bonds_of_the_added_Si": "O at 1.62, N at 1.86, Si at 2.49, Si at 2.54 Å", "new_bonds_between_anions": ["N12–Si110 at 1.86 Å", "O45–Si110 at 1.62 Å"], "other_minima": [{"uncorrected_energy_over_this_in_hse06_ev": 0.18, "unpaired_electrons": 0, "carriers": "some trapped elsewhere in the film"}], "unpaired_electrons_tried_in_either_method": [0, 2], "starts": {"HSE06": 2, "r²SCAN": 16}, "largest_force_ev_per_angstrom": 0.037, "relaxed_positions_of_atoms_that_moved_over_0.15_angstrom": {"N1": [3.55, 1.78, 7.76], "N8": [6.63, 7.87, 3.72], "N10": [1.19, 0.89, 10.79], "N11": [2.73, 8.71, 5.88], "N12": [3.54, 11.48, 1.33], "N14": [0.54, 10.44, 5.83], "N26": [4.81, 7.53, 1.39], "N27": [7.73, 1.55, 8.98], "N32": [10.25, 0.07, 8.7], "N36": [0.73, 2.5, 1.77], "N38": [3.73, 9.24, 3.13], "N40": [7.14, 3.52, 10.76], "N43": [5.86, 3.27, 8.58], "O45": [5.64, -0.35, 11.12], "O47": [1.89, 0.72, 3.27], "O48": [6.15, 8.12, 9.9], "O49": [3.09, 8.81, 10.9], "O53": [9.12, 1.28, 6.71], "O55": [7.11, 1.32, 1.43], "O59": [9.84, 2.64, 10.57], "O63": [7.12, 9.2, 1.79], "Si73": [6.35, 7.78, 2.07], "Si75": [8.71, 3.6, 0.52], "Si78": [1.79, 1.21, 1.49], "Si81": [3.42, 8.45, 1.57], "Si84": [7.84, 2.05, 7.32], "Si85": [0.8, 10.18, 9.52], "Si89": [3.48, 8.06, 4.47], "Si90": [3.53, 0.19, 8.54], "Si92": [7.6, 1.96, 2.88], "Si93": [10.6, 0.91, 7.24], "Si94": [6.36, 2.21, 9.92], "Si98": [7.1, -0.18, 0.81], "Si99": [3.58, 0.39, 3.14], "Si104": [0.49, 2.62, 0.05], "Si110": [4.48, 0.73, 10.77]}}, {"charge": "+1", "unpaired_electrons": 1, "carriers": "on or beside the defect", "formation_energy_in_r2scan_ev": 7.14, "correction_included_in_hse06_ev": 0.36, "bonds_of_the_added_Si": "O at 1.63, Si at 2.34, Si at 2.37 Å", "new_bonds_between_anions": ["O45–Si110 at 1.63 Å"], "atoms_with_most_spin": [{"atom": "Si110", "spin": 0.62}], "other_minima": [{"uncorrected_energy_over_this_in_hse06_ev": 0.49, "unpaired_electrons": 1}], "unpaired_electrons_tried_in_either_method": [1, 3], "starts": {"HSE06": 2, "r²SCAN": 19}, "largest_force_ev_per_angstrom": 0.027, "relaxed_positions_of_atoms_that_moved_over_0.15_angstrom": {"N8": [6.62, 7.9, 3.74], "N10": [1.23, 0.9, 10.64], "N12": [3.14, 10.71, 1.71], "N14": [0.41, 10.29, 5.92], "N27": [7.89, 1.63, 8.91], "N32": [10.24, 0.04, 8.71], "N36": [0.78, 2.26, 1.81], "N40": [7.18, 3.52, 10.72], "N43": [5.9, 3.33, 8.52], "O45": [5.6, -0.25, 11.17], "O47": [1.91, 0.7, 4.09], "O49": [3.06, 8.8, 10.75], "O53": [9.16, 1.26, 6.64], "O55": [7.15, 1.37, 1.45], "O59": [9.88, 2.66, 10.63], "O63": [7.11, 9.26, 1.82], "Si73": [6.28, 7.88, 2.1], "Si75": [8.72, 3.62, 0.54], "Si78": [1.74, 0.95, 1.32], "Si81": [3.38, 8.82, 1.57], "Si90": [3.56, 0.17, 8.41], "Si94": [6.5, 2.23, 9.76], "Si98": [7.07, -0.13, 0.83], "Si99": [3.35, 0.18, 3.55], "Si100": [0.39, 0.23, 4.38], "Si104": [0.53, 2.59, 0.09], "Si110": [4.71, 0.85, 10.37]}}, {"charge": "0", "unpaired_electrons": 0, "carriers": "on or beside the defect", "lowest_of_the_charges_tried_at_fermi_levels": "above 0.97 eV and below 2.93 eV", "formation_energy_in_r2scan_ev": 7.23, "bonds_of_the_added_Si": "O at 1.64, Si at 2.27, Si at 2.31, Si at 2.35 Å", "new_bonds_between_anions": ["O45–Si110 at 1.64 Å"], "unpaired_electrons_tried_in_either_method": [0, 2], "starts": {"HSE06": 1, "r²SCAN": 23}, "largest_force_ev_per_angstrom": 0.023, "relaxed_positions_of_atoms_that_moved_over_0.15_angstrom": {"N8": [6.56, 7.93, 3.73], "N10": [1.39, 0.88, 10.59], "N12": [3.37, 10.48, 1.76], "N27": [7.86, 1.6, 8.89], "N28": [4.74, 7.31, 5.64], "N43": [5.92, 3.36, 8.49], "O45": [5.83, -0.24, 10.86], "O47": [1.92, 0.7, 4.07], "O48": [6.19, 8.11, 9.95], "O49": [2.89, 9.12, 10.56], "O53": [9.13, 1.23, 6.62], "O55": [7.11, 1.36, 1.45], "O63": [7.1, 9.27, 1.77], "Si73": [6.31, 7.88, 2.08], "Si78": [2.82, 0.34, 0.33], "Si94": [6.5, 2.26, 9.73], "Si98": [7.14, -0.11, 0.78], "Si99": [3.35, 0.19, 3.55], "Si110": [4.76, 0.81, 10.2]}}, {"charge": "−1", "unpaired_electrons": 1, "carriers": "on or beside the defect", "lowest_of_the_charges_tried_at_fermi_levels": "above 2.93 eV and below 3.18 eV", "formation_energy_in_r2scan_ev": 9.4, "correction_included_in_hse06_ev": 0.11, "bonds_of_the_added_Si": "O at 1.64, Si at 2.31, Si at 2.32, Si at 2.32 Å", "new_bonds_between_anions": ["O45–Si110 at 1.64 Å"], "atoms_with_most_spin": [{"atom": "Si78", "spin": 0.57, "from_the_added_atom_angstrom": 2.3, "bonds": "N at 1.71, N at 1.78, Si at 2.31 Å"}], "other_minima": [{"uncorrected_energy_over_this_in_hse06_ev": 0.32, "unpaired_electrons": 1}], "unpaired_electrons_tried_in_either_method": [1], "starts": {"HSE06": 2, "r²SCAN": 21}, "largest_force_ev_per_angstrom": 0.012, "relaxed_positions_of_atoms_that_moved_over_0.15_angstrom": {"N8": [6.6, 7.9, 3.74], "N10": [1.42, 0.99, 10.57], "N12": [3.34, 10.63, 1.67], "N27": [7.88, 1.61, 8.91], "N32": [10.29, 0.06, 8.73], "N37": [0.41, 8.76, 10.36], "N43": [5.92, 3.34, 8.5], "O45": [5.74, -0.26, 11.0], "O47": [1.94, 0.69, 4.08], "O48": [6.19, 8.14, 9.93], "O49": [3.11, 8.77, 10.71], "O53": [9.14, 1.21, 6.65], "O55": [7.14, 1.35, 1.46], "O63": [7.11, 9.26, 1.81], "Si73": [6.29, 7.88, 2.09], "Si78": [2.85, 1.3, 0.66], "Si81": [3.41, 8.85, 1.57], "Si85": [0.9, 10.21, 9.51], "Si90": [3.6, 0.15, 8.36], "Si94": [6.5, 2.24, 9.75], "Si98": [7.12, -0.13, 0.81], "Si104": [0.59, 2.53, 0.26], "Si110": [4.74, 0.81, 10.27]}}, {"charge": "−2", "unpaired_electrons": 0, "lowest_of_the_charges_tried_at_fermi_levels": "above 3.18 eV", "formation_energy_in_r2scan_ev": 12.02, "correction_included_in_hse06_ev": 0.74, "bonds_of_the_added_Si": "Si at 2.21, Si at 2.36, Si at 2.36 Å", "unpaired_electrons_tried_in_either_method": [0], "starts": {"HSE06": 2, "r²SCAN": 10}, "largest_force_ev_per_angstrom": 0.042, "relaxed_positions_of_atoms_that_moved_over_0.15_angstrom": {"N1": [3.51, 1.77, 7.28], "N5": [7.11, 0.4, 4.02], "N9": [4.89, 3.42, 5.69], "N12": [3.37, 10.43, 1.7], "N14": [0.32, 10.38, 5.85], "N15": [8.79, 9.89, 10.62], "N27": [7.79, 1.53, 9.05], "N28": [4.71, 7.34, 5.64], "N29": [6.9, 2.78, 4.11], "N43": [6.14, 3.28, 8.21], "O45": [6.86, 1.05, 11.61], "O47": [1.84, 0.75, 4.0], "O49": [2.95, 9.03, 10.51], "O50": [10.09, 1.67, 4.06], "O53": [8.96, 1.27, 6.81], "O55": [8.74, 0.55, 2.23], "O58": [8.23, 3.48, 6.56], "O63": [6.92, 9.3, 1.58], "Si68": [1.83, 7.84, 10.79], "Si78": [2.95, 0.29, 0.22], "Si82": [6.14, 4.19, 4.74], "Si84": [7.68, 2.21, 7.46], "Si90": [3.53, 0.32, 8.3], "Si92": [8.13, 1.75, 3.24], "Si93": [10.47, 0.91, 7.22], "Si94": [6.53, 1.9, 10.24], "Si98": [7.78, -0.04, 1.11], "Si99": [3.28, 0.21, 3.48], "Si100": [0.3, 0.35, 4.28], "Si108": [9.69, 8.44, 10.79], "Si110": [4.19, 1.71, 10.1]}}]}